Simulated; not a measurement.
{"formula": "K2CuGa3Se6", "space_group": "C2/c", "property": "relaxed structure and ground state", "method": {"name": "r²SCANh", "program": "dft", "in_general": "The crystal is relaxed with density functional theory in a plane-wave PAW code, using r²SCANh, a hybrid of r²SCAN with a tenth of exact exchange, with spin. DFT starts from a learned potential's guess (PET-MAD or PET-OMat) where that lies near the starting structure, and from the starting structure too where the guess goes far. A few collinear magnetic orders are tried wherever a moment survives, and the relaxation keeps the starting symmetry unless such an order lowers it. All this is at 0 K, for perfectly ordered crystals, without zero-point energy, spin–orbit coupling, a Hubbard U or long-range dispersion forces. Here r²SCAN relaxes each crystal first and searches its magnetic orders. r²SCANh then relaxes it again on a coarser k-mesh, and its energy is corrected to the usual mesh by the change that r²SCAN shows between the two. That leaves an error of about 2 meV per atom in an insulator, and up to 20 in a metal. Where both functionals give a crystal no moments and a gap of over 0.15 eV, and r²SCAN shows that the coarser mesh displaces its structure, that is corrected in the same way."}, "structure": {"cell": {"a": 11.037, "b": 11.07, "c": 20.817, "beta": 97.68}, "sites": [["K", "8f", 0.0868, 0.1931, 0.0809], ["K", "8f", 0.1716, 0.4322, 0.4188], ["Cu", "8f", 0.2508, 0.3129, 0.2501], ["Ga", "4e", 0, 0.0573, 0.25], ["Ga", "4e", 0, 0.5682, 0.25], ["Ga", "8f", 0.0334, 0.1873, 0.881], ["Ga", "8f", 0.2174, 0.437, 0.6201], ["Se", "8f", 0.0869, 0.3006, 0.5501], ["Se", "8f", 0.101, 0.4351, 0.182], ["Se", "8f", 0.1126, 0.0572, 0.6802], ["Se", "8f", 0.135, 0.1906, 0.318], ["Se", "8f", 0.1482, 0.3174, 0.8197], ["Se", "8f", 0.1879, 0.0736, 0.95]], "relaxed_in": "r²SCANh", "starting_structure": "a measured one from the Crystallography Open Database", "before_relaxation": {"space_group": "C2/c", "cell": {"a": 11.031, "b": 11.05, "c": 20.808, "beta": 97.71}, "sites": [["K", "8f", 0.0847, 0.1906, 0.0797], ["K", "8f", 0.1667, 0.4371, 0.4196], ["Cu", "8f", 0.2499, 0.3129, 0.2504], ["Ga", "4e", 0, 0.0569, 0.25], ["Ga", "4e", 0, 0.5678, 0.25], ["Ga", "8f", 0.0323, 0.1871, 0.8809], ["Ga", "8f", 0.2174, 0.4381, 0.6202], ["Se", "8f", 0.0854, 0.302, 0.5499], ["Se", "8f", 0.101, 0.4343, 0.1808], ["Se", "8f", 0.1129, 0.0582, 0.6795], ["Se", "8f", 0.1355, 0.1903, 0.3184], ["Se", "8f", 0.1479, 0.3168, 0.8204], ["Se", "8f", 0.1862, 0.0725, 0.9505]]}}, "values": {"volume_Å3_per_atom": 26.26, "density_g_per_cm3": 4.35, "formation_energy_eV_per_atom": -0.998, "band_gap_eV": 2.28, "least_direct_gap_eV": 2.28, "magnetic_order": "none"}, "measured": ["Measured at an unlisted temperature: a = 11.031 Å, b = 11.050 Å, c = 20.808 Å and β = 97.71° (Ma et al., Inorganic Chemistry, 2003; COD 4313156). The relaxed volume is 0.3% larger. In the measured cell, the relaxed fractional coordinates put every atom within 0.08 Å of its measured place."], "notes_on_the_results": {"notes": ["Relaxed K₂CuGa₃Se₆: space group C2/c, 48 atoms in the primitive cell, 26.26 Å³ per atom, 4.35 g/cm³", "Neighbours: K1 and K2 have 7 Se at 3.34 to 3.70 Å [1 more Se at 4.22 Å]. Cu has 4 Se (2 at 2.42 and 2 at 2.44 Å) [CuSe₄ tetrahedron, angles 106 to 114°]. Ga1, Ga2, Ga3 and Ga4 have 4 Se at 2.40 to 2.43 Å [GaSe₄ tetrahedron, angles 104 to 116°]. Se1 and Se6 have 2 Ga at 2.43 Å (107° apart) and 3 K at 3.34 to 3.70 Å. Se2, Se3, Se4 and Se5 have 2 Ga at 2.40 to 2.42 Å, 1 Cu at 2.42 to 2.44 Å and 2 K at 3.35 to 3.44 Å. The shortest Ga–Ga distance is 3.82 Å, Cu–Ga 3.85 Å, K–K 3.89 Å and K–Cu 3.96 Å.", "Formation energy: −0.998 eV per atom, from bcc K (space group Im-3m), fcc Cu (space group Fm-3m), α-Ga (space group Cmce) and trigonal Se (space group P3_121).", "Magnetism: no moments.", "r²SCAN had relaxed the crystal to 26.34 Å³ per atom.", "Band gap (r²SCANh): 2.28 eV, direct, at Γ. On this structure r²SCAN's gap is 1.62 eV, and direct."]}, "run_times": {"this_calculation": ["The learned potential PET-MAD, first guess at the structure, which DFT may not use (48 atoms): 14 s on 4 vCPUs (AMD EPYC).", "r²SCAN single point, 4 runs (48 atoms): from 23 s (9 k-points, spin-polarised) to 2.4 min (36 k-points) on 16 vCPUs, summing to 3.8 min.", "r²SCAN single point, 2 runs (48 atoms, 4 k-points): 20 to 23 s each on 4 vCPUs (AMD EPYC).", "r²SCAN relaxation, 3 runs (48 atoms): from 17 s (4 k-points, 5 steps) to 49 s (36 k-points, 5 steps) on 16 vCPUs (AMD EPYC), summing to 86 s.", "r²SCANh relaxation (48 atoms, 4 k-points, 5 steps): 63 s on 32 vCPUs (AMD EPYC).", "r²SCANh single point (48 atoms, 4 k-points): 62 s on 32 vCPUs (Intel Xeon).", "r²SCAN single point with band energies, 2 runs (48 atoms, 9 k-points): 42 s (bands at 32 k-points) and 88 s (bands at 12 k-points) on 16 vCPUs.", "r²SCANh single point with band energies (48 atoms, 9 k-points, bands at 1 k-point): 65 s on 32 vCPUs (AMD EPYC).", "Together these used 3.7 vCPU-hours."]}}